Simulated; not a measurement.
{"film": "amorphous In–Ga–Zn oxide (In:Ga:Zn = 4:2:3)", "defect": "an added H₂ molecule", "series": "H₂ molecules in amorphous In–Ga–Zn oxide (In:Ga:Zn = 4:2:3), from site to site", "method": "Plane-wave PAW DFT in our DFT code, at the one k-point (¼, ¼, ¼) and at the film's own fixed lattice. r²SCAN found the structures, with the middle of a smooth cutoff at 330 eV in the searches and then at 540 eV. HSE06, DD-PBE0 and HISS are single points at those structures, at 510 eV. DD-PBE0 has 1/ε∞ = 0.267 of exact exchange, by the film's calculated ε∞, and HISS is a double range-separated hybrid. An even number of electrons was relaxed without spin, and then tested for a lower magnetic state in r²SCAN, but in the hybrids only at saddles with a narrow gap. \"HSE06, relaxed\" is no single point, but has each structure converged again in HSE06. At each charge DFT relaxed starting structures about the site, and for a full shell that stayed there a learned potential proposed more. The lowest form at the site was taken, which needn't be the lowest in the cell. Where hops were searched, it then settled, step by step, into any lower minimum that it reaches with its electrons kept, either over less than 0.2 eV or, if that minimum is no hop away, by a way no higher than its lowest hop. Values are for the settled form unless they say otherwise. Only intact H₂ was searched, and a split pair may lie lower. Its turning is treated as a harmonic vibration, which is crude in a wide void. A formation energy has the Fermi level at the conduction edge, counts O from ½O₂ and H from ½H₂ at rest, and has Kumagai and Oba's correction for a charge's images. A level (q/q′) is the Fermi level at which those charges tie. Levels are counted from the same method's conduction edge in the perfect cell, with its atoms at rest, so a negative one is in the gap and a positive one in the band. That edge is at Γ, from a 2×2×2 mesh. Electrons that spread over more than a quarter of the atoms are the band's, and give no value. Atoms' shares and charges, lengths and harmonic wavenumbers are r²SCAN's. A free energy adds the ideal gas and three modes for each atom that comes or goes, and no other change in the film's vibrations or edges. To see whether the glass itself had relaxed, each full shell's form was undone, with any missing O put back in the best of up to 25 holes. A form one hop away wasn't, and may include such a gain. It's the end of one of the lowest few hops, and others may end lower. In, Ga and Zn count as bonded to O within 2.65, 2.35 and 2.5 Å, and to H within 2.45, 2.2 and 2.25. A bond to O is broken or made if it passes that by 0.15 Å on both sides. Coordinates are in Å from the O, the vacant site, the H or the middle of two H.", "film's_making": "The film is modelled by 6 cubic, periodic and stoichiometric cells of 168 atoms, with no surface and no hydrogen of their own. A learned potential cooled each from a melt, at 10 K/ps from 1,900 to 700 K, at no pressure. 2 more of this film's cells were dropped for beginning to crystallise. r²SCAN relaxed the cells to zero pressure, though a cube keeps a shear stress of about 1 GPa, and aged them: it put a vacancy (neutral, and +2) or a proton at each O, or a hydride beside each metal atom, relaxed, undid that and relaxed again, and kept any form that was over 0.04 eV lower with no O–O or metal–metal bond. A wider search can still find lower ones. A sputtered or ALD film isn't made so, and its structure may differ.", "known_errors": "At 34 sites r²SCAN's search was repeated with twice the effort and another seed. Of their 60 forms, 49 kept their energy within 0.05 eV. Seven came out lower, by up to 0.4 eV (about 30% of r²SCAN's gap), and four higher, by up to 0.75. Forms in five compositions were relaxed again in cells eight times as large, in r²SCAN at the lower cutoff and with no new search. Some bare vacancies then gave their electrons to the band, and fell by 0.4 to 1.5 eV (30% of r²SCAN's gap or more), so the small cell can hold forms that a film wouldn't. They were all three neutral ones whose filled level lay within 0.3 eV of the conduction edge, three of 13 from there to 0.7, and seven of nine at +1 within 0.6, but none of 13 deeper forms. With electrons kept at the defect, 39 levels moved by 0.05 eV (root mean square; 4% of that gap), and 81 formation energies by 0.06, but 20 others, in which more than five atoms move over 0.5 Å, by 0.18 (15%). At the same structures, 16 r²SCAN levels differed in VASP by 0.04 eV, and 40 formation energies by 0.07 (root mean squares; 3 and 5% of the gap). From each method's conduction edge, 29 levels lay on average 0.57 eV higher in r²SCAN than in the RPA with G₀W₀'s edge, and 0.40 higher in HSE06 (19 and 14% of G₀W₀'s gap). DD-PBE0's and HISS's differed from the RPA's by 2 and 5% of it (root mean squares), though their gaps are 17% wider.", "lab_check": "We found no measured energy of H₂ in such a film, so that is unchecked. In crystalline ZnO, r²SCAN's harmonic H–H stretch was 1.4% under the one that measured lines imply.", "cell": {"atoms": "In32 Ga16 Zn24 O96", "side_Å": 12.96, "film's_density_g/cm³": 6.04}, "site": "cell 4, site 94, an O that was chosen beside its cell's widest void", "cell's_gap_eV": {"r²SCAN": 1.03, "HSE06": 2.09, "DD-PBE0": 2.94, "HISS": 3.02, "HSE06, relaxed": 2.14}, "charges": [{"charge": "0", "starting_structures": "33, of which 5 went to another place or bonding", "hydrogen_is": "H₂", "hydrogen": [{"nearest_O_Å": 2.463, "other_H_Å": 0.754, "Bader_charge_e": -0.04}, {"nearest_O_Å": 2.244, "other_H_Å": 0.754, "Bader_charge_e": 0.03}], "from_the_chosen_site_Å": 2.47, "film's_change": {"furthest_move": "O by 0.16 Å"}, "atoms_within_3.5_Å_xyz": "H 0.31 0.20 -0.08; H -0.31 -0.20 0.08; O -2.13 -1.50 0.28; O 1.14 -0.20 -2.36; In -0.50 1.77 1.94; In 1.67 -1.84 -1.18; O -2.24 1.38 0.83; O 1.71 1.36 1.98; O 2.88 -0.72 0.21; Zn -0.86 -2.68 1.17; Ga -0.62 -0.22 -3.00; Ga 2.35 -0.36 2.02; O -0.75 0.08 3.07; O -0.80 -1.99 -2.39; O 0.77 -3.14 0.13; Ga -3.18 -0.22 1.07; O 0.29 3.33 0.77", "H's_wavenumbers_cm⁻¹": [4202, 705, 554, 486, 333, 249], "formation_energy_eV": {"r²SCAN": 0.05, "HSE06": 0.17, "DD-PBE0": 0.16, "HISS": 0.13, "HSE06, relaxed": 0.17}, "to_add_for_a_free_energy_eV": {"for its H, against 0.05 bar of H₂": {"100 °C": 0.61, "250 °C": 0.82, "400 °C": 1.02}}}], "note_on_the_runs": "A run of rough relaxations has up to four, with the time of all and the steps of the longest.", "run_times": ["rough r²SCAN relaxations of a search, in our DFT code, 11 runs (168 to 170 atoms): 50 to 592 s each on 8 vCPUs (AMD EPYC).", "relaxations with a learned potential, and not DFT (170 atoms): 7 s on one shared H100.", "r²SCAN relaxation and single point, in our DFT code (170 atoms): 244 s on 8 vCPUs (AMD EPYC).", "single points in HSE06, DD-PBE0, HISS, with the search for lower states, in our DFT code, 2 runs (168 to 170 atoms): 37 to 61 s each on one H200.", "HSE06 relaxation and single point, in our DFT code, 2 runs (168 to 170 atoms): 22 to 28 s each on one H200.", "r²SCAN force constants by finite differences, in our DFT code (170 atoms): 533 s on 8 vCPUs (AMD EPYC).", "the molecule H₂ in each method, in our DFT code (2 atoms): 179 s on 8 vCPUs (AMD EPYC).", "r²SCAN relaxation and single point, in our DFT code (168 atoms): 13 s on one H200.", "single points in r²SCAN, HSE06, DD-PBE0, HISS, with the search for lower states, in our DFT code (168 atoms): 120 s on one H200.", "single points in HSE06, with the search for lower states, in our DFT code (168 atoms): 39 s on one H200."]}